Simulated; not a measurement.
{"formula": "CaGa2O4", "space_group": "P2_1/c", "property": "Bader charges", "method": {"name": "r²SCAN, with Bader's analysis of the density", "program": "our DFT code", "known_error": "In our tests on over 100 crystals, our DFT code's and VASP's mean charges of an element differed by 0.01 e in the median, and by about 0.3 e at most, in perchlorates, where our DFT code's match a calculation with all the electrons."}, "notes": ["A Bader charge is not an oxidation state: in a salt it's usually smaller, and in an alloy it also counts how the atoms share the space.", "Our own script averages the atoms' charges, and gives any maximum of the density on a bond between two like atoms of a non-metal or metalloid to those atoms.", "The remaining notes are on the crystal's structure and ground state.", "The gap in r²SCAN is typically 20 to 30% too narrow, by our tests."], "structure": {"cell": {"a": 7.967, "b": 8.807, "c": 10.588, "beta": 94.86}, "sites": [["Ca", "4e", -0.0009, 0.2127, 0.1297], ["Ca", "4e", 0.4615, 0.236, 0.1468], ["Ga", "4e", 0.1749, 0.554, 0.1392], ["Ga", "4e", 0.2356, 0.059, 0.3698], ["Ga", "4e", 0.2898, 0.6096, 0.6177], ["Ga", "4e", 0.3011, 0.0951, 0.8907], ["O", "4e", 0.029, 0.5285, 0.825], ["O", "4e", 0.1362, 0.7426, 0.0702], ["O", "4e", 0.2085, 0.0703, 0.044], ["O", "4e", 0.2317, 0.2454, 0.2856], ["O", "4e", 0.2753, 0.0848, 0.5411], ["O", "4e", 0.2752, 0.587, 0.303], ["O", "4e", 0.3723, 0.5633, 0.7819], ["O", "4e", 0.4871, 0.6639, 0.5525]], "relaxed_in": "r²SCAN", "starting_structure": "a measured one from the Crystallography Open Database"}, "values": {"mean_charges_e": {"Ca": 1.64, "Ga": 1.91, "O": -1.36}, "mean_basin_volumes_Å3": {"Ca": 12.5, "Ga": 8.8, "O": 15.6}}, "ground_state": {"method": "r²SCAN", "program": "our DFT code", "energy_above_hull_meV_per_atom": 1, "magnetic_order": "none"}, "run_times": {"this_property": ["Our DFT code, r²SCAN single point with Bader charges (56 atoms, 60 k-points): 42 s on 16 vCPUs (AMD EPYC)."]}}